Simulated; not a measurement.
{"formula": "Hf3IrAl3Si2", "space_group": "P-62m", "property": "Bader charges", "method": {"name": "r²SCAN, with Bader's analysis of the density", "program": "our DFT code", "known_error": "In our tests on over 100 crystals, our DFT code's and VASP's mean charges of an element differed by 0.01 e in the median, and by about 0.3 e at most, in perchlorates, where our DFT code's match a calculation with all the electrons."}, "notes": ["A Bader charge is not an oxidation state: in a salt it's usually smaller, and in an alloy it also counts how the atoms share the space.", "Our own script averages the atoms' charges, and gives any maximum of the density on a bond between two like atoms of a non-metal or metalloid to those atoms.", "Electrons between the atoms, as in an electride, count as an atom's unless the density has a maximum there.", "The values leave out spin–orbit coupling."], "values": {"mean_charges_e": {"Hf": 1.44, "Ir": -4.3, "Al": 1.74, "Si": -2.61}, "mean_basin_volumes_Å3": {"Hf": 14.6, "Ir": 32.7, "Al": 7.0, "Si": 25.4}}, "structure": {"cell": {"a": 6.565, "c": 3.971}, "sites": [["Hf", "3f", 0.4245, 0, 0], ["Ir", "1a", 0, 0, 0], ["Al", "3g", 0.759, 0, 0.5], ["Si", "2d", "1/3", "2/3", 0.5]], "relaxed_in": "r²SCAN", "starting_structure": "a calculated one from the Alexandria database"}, "ground_state": {"method": "r²SCAN", "program": "our DFT code", "energy_above_hull_meV_per_atom": 79, "magnetic_order": "none"}, "run_times": {"this_property": ["Our DFT code, r²SCAN single point with Bader charges (9 atoms, 832 k-points): 40 s on 4 vCPUs (AMD EPYC)."]}}